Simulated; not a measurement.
{"formula": "ZrSnO4", "space_group": "Cmmm", "property": "large polarons", "method": {"name": "r²SCAN, by Fröhlich's model and Feynman's solution of it, from the band masses, the Born charges and the vibrations at Γ", "program": "dft", "known_error": "In our tests on six simple semiconductors and halides, the electrons' coupling lay within 20% of the value that follows from measurements in five (listed by Devreese, arXiv:cond-mat/0004497) and was half of it in CuCl (whose measured phonon we took from memory), and holes, edges of d or f bands and compounds of Pb, Bi or Po weren't tested."}, "notes": ["Spin–orbit coupling is left out. Where an edge is made of the levels of Sn, other than s levels, it can change that carrier's mass severalfold, and the other values change with the mass.", "Masses are in electron masses, at the polar phonons' energy from each band edge, and α is the Fröhlich coupling. The model leaves out short-range forces, which can trap a carrier whatever its α.", "The remaining notes are on the crystal's structure and ground state.", "The gap in r²SCAN is typically 20 to 30% too narrow, by our tests."], "caution": "Some of these results are doubtful; see the notes after them.", "values": {"electron_frohlich_coupling": 1.51, "electron_polaron_binding_meV": 121, "electron_polaron_mass_m_e": 0.54, "hole_frohlich_coupling": 3.16, "hole_polaron_binding_meV": 258, "hole_polaron_mass_m_e": 3.5, "mean_longitudinal_polar_phonon_meV": 78}, "structure": {"cell": {"a": 6.799, "b": 6.866, "c": 3.218}, "sites": [["Zr", "2a", 0, 0, 0], ["Sn", "2c", 0.5, 0, 0.5], ["O", "4h", 0.1965, 0, 0.5], ["O", "4i", 0, 0.3076, 0]], "relaxed_in": "r²SCAN", "starting_structure": "a calculated one from the Alexandria database"}, "ground_state": {"method": "r²SCAN", "program": "dft", "energy_above_hull_meV_per_atom": 41, "magnetic_order": "none"}, "notes_on_the_results": {"notes": ["ε∞ is 4.32 and ε₀ is 18.4, and 1/ε∞ − 1/ε₀, as a mean over directions, is 0.177. The longitudinal polar modes that screen most lie between 47 and 92 meV.", "Electrons, at Γ: the conductivity mass is 0.41, and α uses ⟨√m⟩² = 0.41. Summed over the polar modes, α is 1.51, and with a mean phonon of 78 meV the length √(ħ/2mω) is 10.9 Å. The polaron is bound by 121 meV, and its mass is 0.54.", "Holes, at Γ: the conductivity mass is 1.8, and α uses ⟨√m⟩² = 1.8. Summed over the polar modes, α is 3.16, and with a mean phonon of 78 meV the length √(ħ/2mω) is 5.2 Å. The polaron is bound by 258 meV, and its mass is 3.5. So heavy a carrier, with so short a length, may really be a small polaron, which this model doesn't describe.", "The remaining notes are on the crystal's structure and ground state.", "Learned potentials relaxed some other structures of this formula and put them higher, and DFT didn't calculate them, so one may still be lower."]}, "run_times": {"this_property": ["r²SCAN DFPT Γ-point phonons, permittivity and Born charges with their ground state (6 atoms, 192 k-points, further k-points of its own for the field's response): 18 s on 4 vCPUs (AMD EPYC 9R45).", "r²SCAN single point with band energies (6 atoms, 128 k-points, bands at 56 k-points): 11 s on 4 vCPUs (AMD EPYC).", "Together these used 1.9 vCPU-minutes."]}}